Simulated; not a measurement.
{"formula": "RbNaTlSb", "space_group": "R3m", "property": "spin–orbit splittings at the band edges", "method": {"name": "r²SCAN with spin–orbit coupling", "program": "dft", "known_error": "In our tests on 11 semiconductors with no atom heavier than tellurium, r²SCAN's split-off energies were typically 5% under the measured ones (in Carrier and Wei, arXiv:cond-mat/0403409), while its gaps are usually too narrow, and its spin splittings have had only one test against measurement (Sakano et al., arXiv:1205.3005)."}, "notes": ["The bands, and so the gap, were made self-consistent with spin–orbit coupling, with no atom moved.", "Coordinates of k are in the reciprocal axes of the conventional cell.", "The remaining notes are on the crystal's structure and ground state.", "Without spin–orbit coupling, a narrow gap in r²SCAN+rVV10 of a compound of Sb, Te, Hg or Tl can be too wide as well as too narrow.", "With spin–orbit coupling a gap in r²SCAN+rVV10 is usually too narrow, so it needn't be nearer the real one than the gap without."], "values": {"r²SCAN_gap_without_the_coupling_eV": 0.81, "r²SCAN_gap_with_the_coupling_eV": 0.52, "valence_top_at": "near k = (0.08, 0.07, 1.45)", "conduction_bottom_at": "near k = (0.32, 0, 0.44)", "valence_spin_splitting_meV": 230, "conduction_spin_splitting_meV": 250}, "structure": {"cell": {"a": 5.187, "c": 18.793}, "sites": [["Rb", "3a", 0, 0, 0], ["Na", "3a", 0, 0, 0.4693], ["Tl", "3a", 0, 0, 0.2142], ["Sb", "3a", 0, 0, 0.7974]], "relaxed_in": "r²SCAN+rVV10", "starting_structure": "a calculated one from the Alexandria database"}, "ground_state": {"method": "r²SCAN+rVV10", "program": "dft", "energy_above_hull_meV_per_atom": 30, "magnetic_order": "none"}, "notes_on_the_results": {"notes": ["Without the coupling, neither edge is a threefold level that lies clear of the other bands, so no split-off energy is given.", "Spins at the valence edge: the band's two branches lie 234 meV apart. The edge lies 0.177 Å⁻¹ from the zone-boundary point k = (0, 0, 1.5), where time reversal makes them meet, and 495 meV higher than the band there. That is more than the splitting, so the edge has been moved by something else, and no linear coefficient describes it.", "Spins at the conduction edge: the band's two branches lie 246 meV apart. The edge is a valley away from the k-points at which time reversal makes them meet, so it has no linear coefficient. Of such points the band comes nearest to the edge at the zone-boundary point k = (0.5, 0, 0.5), 315 meV higher, near which its branches part by 2αk, with α of 1.43 eV Å roughly along [2 1 0], 0.81 along [0 1 0], and next to nothing at right angles to both."]}, "run_times": {"this_property": ["r²SCAN single point, 2 runs (4 atoms): 3 s (108 k-points) and 7 s (245 k-points) on 4 vCPUs (AMD EPYC).", "r²SCAN single point with band energies, 3 runs (4 atoms, 196 k-points): from 4 s (bands at 22 k-points) to 17 s (bands at 100 k-points) on 4 vCPUs, summing to 34 s.", "r²SCAN+SOC single point with band energies (4 atoms, 108 k-points, with a search for the band edges over many further k-points): 6 s on 16 vCPUs (AMD EPYC).", "Together these used 4.5 vCPU-minutes."]}}